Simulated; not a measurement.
{"formula": "V5Ru6Ge", "space_group": "P2/m", "property": "Bader charges", "method": {"name": "r²SCAN, with Bader's analysis of the density", "program": "our DFT code", "known_error": "In our tests on over 100 crystals, our DFT code's and VASP's mean charges of an element differed by 0.01 e in the median, and by about 0.3 e at most, in perchlorates, where our DFT code's match a calculation with all the electrons."}, "notes": ["Sites are numbered by element in the order of the structure's list, and are given only where an element's atoms differ by 0.05 e or more.", "A Bader charge is not an oxidation state: in a salt it's usually smaller, and in an alloy it also counts how the atoms share the space.", "Our own script averages the atoms' charges, and gives any maximum of the density on a bond between two like atoms of a non-metal or metalloid to those atoms.", "Electrons between the atoms, as in an electride, count as an atom's unless the density has a maximum there.", "The remaining notes are on the crystal's structure and ground state.", "r²SCAN can give a metal moments that are too large, or that the real one lacks, and can choose the wrong order."], "structure": {"cell": {"a": 4.261, "b": 5.876, "c": 6.68, "beta": 105.69}, "sites": [["V", "1a", 0, 0, 0], ["V", "2m", 0.3554, 0, 0.6525], ["V", "2n", 0.357, 0.5, 0.6537], ["Ru", "2j", 0.5, 0.2474, 0], ["Ru", "4o", 0.1339, 0.2489, 0.3214], ["Ge", "1b", 0, 0.5, 0]], "relaxed_in": "r²SCAN", "starting_structure": "a calculated one from the Alexandria database"}, "values": {"mean_charges_e": {"V": 1.11, "Ru": -0.95, "Ge": 0.12}, "charges_of_unlike_sites_e": {"V1": 1.18, "V2": 1.1, "V3": 1.09, "Ru1": -0.83, "Ru2": -1.01}, "mean_basin_volumes_Å3": {"V": 9.3, "Ru": 17.0, "Ge": 12.5}}, "ground_state": {"method": "r²SCAN", "program": "our DFT code", "energy_above_hull_meV_per_atom": 2, "magnetic_order": "antiferromagnetic"}, "run_times": {"this_property": ["Our DFT code, r²SCAN single point with Bader charges (24 atoms, 280 k-points, spin-polarised): 2.2 min on 16 vCPUs (AMD EPYC)."]}}